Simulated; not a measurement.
{"formula": "BaMg11Pd", "space_group": "C2/m", "property": "Bader charges", "method": {"name": "r²SCAN, with Bader's analysis of the density", "program": "our DFT code", "known_error": "In our tests on over 100 crystals, our DFT code's and VASP's mean charges of an element differed by 0.01 e in the median, and by about 0.3 e at most, in perchlorates, where our DFT code's match a calculation with all the electrons."}, "notes": ["A Bader charge is not an oxidation state: in a salt it's usually smaller, and in an alloy it also counts how the atoms share the space.", "Our own script averages the atoms' charges, and gives any maximum of the density on a bond between two like atoms of a non-metal or metalloid to those atoms.", "Electrons between the atoms, as in an electride, count as an atom's unless the density has a maximum there."], "caution": "Some of these results are doubtful; see the notes after them.", "structure": {"cell": {"a": 5.722, "b": 14.722, "c": 7.812, "beta": 108.76}, "sites": [["Ba", "2a", 0, 0, 0], ["Mg", "2c", 0, 0, 0.5], ["Mg", "4e", 0.25, 0.25, 0], ["Mg", "8j", 0.0972, 0.3935, 0.2356], ["Mg", "8j", 0.1786, 0.1734, 0.3627], ["Pd", "2d", 0, 0.5, 0.5]], "relaxed_in": "r²SCAN", "starting_structure": "a calculated one from the Alexandria database"}, "values": {"mean_charges_e": {"Ba": 1.01, "Mg": null, "Pd": -5.18}, "mean_basin_volumes_Å3": {"Ba": 30.5, "Mg": 18.0, "Pd": 66.2}, "electrons_outside_the_atoms_per_formula_unit": null}, "ground_state": {"method": "r²SCAN", "program": "our DFT code", "energy_above_hull_meV_per_atom": 34, "magnetic_order": "none"}, "notes_on_the_results": {"notes": ["The density has maxima away from the nuclei, whose 1.61 electrons per formula unit belong to no atom.", "Some are so faint that a small change of the density could remove them. Mg has +0.53 e with them and about +0.38 without, so its charge is not settled.", "The basins leave out 5% of the cell, where the density is under 0.001 electrons per bohr³ or belongs to no atom."]}, "run_times": {"this_property": ["Our DFT code, r²SCAN single point with Bader charges (13 atoms, 324 k-points): 59 s on 16 vCPUs (AMD EPYC)."]}}